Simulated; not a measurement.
{"material": "amorphous As₁₆Te₅₈Se₂₆", "nominal_atomic_percent": {"As": 16.0, "Se": 26.0, "Te": 58.0}, "how_its_cells_were_made": "A learned potential (a NEP) cooled 6 melts of about 100 atoms (starting temperature 1200 K) at 0.7 K/ps, under 0.3 GPa, and another, PET-MAD, annealed them. VASP, in r²SCAN+rVV10 without spin, then relaxed each glass's atoms and volume at 0 K. The melts were cooled under a load, which was chosen to bring six trial glasses near their measured densities. So fast a quench leaves more disorder than a real glass has, and the composition may really crystallise or unmix.", "cell": "Number 1 of 6. One cell's values scatter about the glass's.", "atoms_in_the_cell": {"As": 16, "Se": 26, "Te": 58}, "structure": {"method": "A learned potential's quench, last relaxed in r²SCAN+rVV10 by our DFT code.", "cubic_cell_side_angstrom": 14.987, "positions_angstrom": {"As": [[0.4, 9.79, 7.77], [13.24, 10.86, 11.73], [2.03, 5.24, 8.01], [7.24, 13.45, 3.55], [0.9, 10.66, 2.95], [13.11, 2.24, 14.33], [14.16, 2.61, 6.18], [3.51, 12.87, 4.4], [2.54, 3.49, 4.88], [12.35, 9.17, 6.43], [12.06, 14.35, 12.3], [10.26, 11.79, 5.27], [5.49, 11.23, 12.45], [6.73, 1.12, 10.06], [12.38, 0.1, 4.74], [12.79, 5.26, 1.06]], "Se": [[8.17, 3.89, 5.19], [14.67, 8.37, 6.0], [2.36, 5.78, 5.6], [2.5, 2.77, 14.24], [11.11, 14.7, 2.75], [2.7, 9.84, 7.01], [2.04, 2.91, 7.57], [0.1, 5.67, 0.52], [4.3, 6.28, 8.32], [12.58, 11.06, 4.96], [0.25, 3.13, 4.08], [5.0, 14.42, 3.29], [12.05, 12.17, 13.35], [6.96, 12.44, 5.68], [11.33, 0.64, 14.25], [2.85, 11.93, 2.28], [9.67, 10.46, 7.16], [4.26, 10.32, 14.38], [14.88, 10.94, 0.74], [13.0, 8.37, 13.44], [6.77, 12.98, 9.76], [12.82, 2.89, 1.68], [0.23, 14.72, 13.72], [8.47, 2.93, 12.82], [4.64, 1.53, 8.94], [11.92, 2.41, 5.18]], "Te": [[0.67, 13.13, 6.92], [5.29, 2.72, 1.97], [2.37, 9.01, 13.29], [7.16, 11.26, 2.08], [5.96, 7.84, 1.01], [9.52, 9.03, 3.63], [3.52, 7.74, 10.35], [8.03, 10.55, 12.53], [12.95, 12.44, 9.48], [9.74, 3.43, 1.4], [2.56, 4.78, 11.22], [14.86, 14.66, 9.07], [5.25, 1.07, 6.48], [5.93, 13.5, 13.73], [5.86, 2.55, 12.08], [3.24, 12.1, 8.06], [0.64, 6.35, 2.99], [14.86, 4.97, 12.22], [7.5, 4.23, 14.74], [2.77, 1.98, 11.78], [11.94, 4.58, 13.63], [6.09, 10.83, 8.6], [8.62, 2.0, 3.5], [11.17, 10.01, 10.28], [2.34, 13.32, 13.31], [11.39, 7.33, 4.72], [9.38, 12.87, 9.54], [10.86, 14.09, 6.69], [12.55, 7.61, 9.68], [5.6, 6.81, 4.87], [9.65, 6.3, 11.43], [13.11, 8.94, 0.83], [12.87, 13.02, 1.87], [8.01, 0.23, 6.51], [4.31, 6.22, 14.42], [2.34, 8.5, 2.59], [12.04, 3.79, 9.04], [7.69, 8.44, 6.15], [5.67, 3.93, 5.84], [13.91, 2.8, 10.8], [7.78, 5.29, 9.49], [1.53, 11.25, 11.73], [8.35, 6.99, 13.78], [13.61, 5.01, 7.13], [1.57, 14.73, 4.8], [10.64, 10.18, 1.18], [3.52, 0.96, 0.73], [14.97, 14.74, 1.29], [3.21, 4.58, 2.38], [7.61, 9.01, 10.18], [5.71, 7.2, 12.11], [9.54, 14.7, 11.65], [8.39, 2.67, 8.65], [0.26, 8.19, 9.93], [8.31, 12.84, 14.94], [7.16, 6.0, 2.72], [9.47, 6.19, 7.45], [5.78, 10.17, 4.78]]}}, "density": {"method": "The volume that VASP's r²SCAN+rVV10 gave after the learned potential's quench.", "known_error": "It was about 4% under the measured density in 32 chalcogenide glasses and films.", "g_per_cm3": 5.26}, "thermal_conductivity": {"method": "Calculated by the harmonic theory of Allen and Feldman, in r²SCAN+rVV10 without spin, by our plane-wave PAW DFT code. That relaxed the cell's atoms again at its volume, to 0.003 eV/Å, and found its force constants by perturbation theory, at 300 eV and Γ. They were interpolated to 4×4×4 wavevectors, with the long-ranged forces of the Born charges. A mode's diffusivity sums its couplings to the others by the heat flux, and we gave that sum's delta function a Gaussian's standard deviation of 0.28 meV, which is four spacings of the lower half of the modes. The modes have Bose–Einstein statistics, and the structure is frozen at every temperature. Anharmonicity, the long free paths of sound waves, any electrons' heat and a film's interfaces are left out.", "known_error": "It usually reads low, and it failed its check on changes. For about 35 chalcogenide glasses and films at room temperature, it gave a median of about 0.75 of the measured value, and 0.6 to 1.15 for eight in ten. Most bulk selenides read about 0.7, as did Ge₂Sb₂Te₅, the best-measured film, while one laboratory's films and two Te-rich glasses mostly read high. It followed the changes among bulk Ge–Ga–Se glasses, but among like tellurides it did worse than assuming none. Other temperatures are unchecked, and many such glasses soften or crystallise below 600 K.", "at_300_k_w_per_m_k": 0.143, "along_x_y_and_z_at_300_k_w_per_m_k": [0.142, 0.139, 0.147], "by_temperature_w_per_m_k": {"100 K": 0.135, "150 K": 0.139, "200 K": 0.141, "250 K": 0.142, "300 K": 0.143, "400 K": 0.143, "500 K": 0.143, "600 K": 0.143}}, "dielectric_response": {"method": "Perturbation theory in r²SCAN+rVV10 by our DFT code, on one shifted k-point, with the ions' part from the harmonic modes at Γ. One soft mode can dominate that part in a cell.", "known_error": "These weren't checked against measurements, and defect levels in a quenched cell's gap can inflate them. In 99 chalcogenide cells the electronic constant was a median 6% above that of a method in VASP, and the static one 9%. In this cell, the program warned that the k-points may be too few for this response.", "electronic_dielectric_constant": 17.2, "static_dielectric_constant": 56.1, "mean_born_charges_e": {"As": 1.93, "Se": -1.21, "Te": 0.01}}, "run_times": ["r²SCAN+rVV10 relaxation, perturbation theory with a field and Allen–Feldman sums in our DFT code (100 atoms): 3,131 s on 16 vCPUs (AMD EPYC)."]}